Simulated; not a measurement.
{"formula": "Ce2VWN6", "space_group": "P2_1/c", "property": "orbital make-up of the electronic states", "method": {"name": "r²SCAN, with Löwdin's projections of the states", "program": "our DFT code", "known_error": "In our tests on 61 crystals, our DFT code and VASP agreed within 0.05 eV on a centre and 1 point on a share nine times in ten, but another choice of orbitals often changes a share by 10 to 60% of itself, and typically moves a centre by 0.1 eV, or by 0.3 for an early metal's d and 0.7 for a metal's p."}, "notes": ["Our DFT code projects the states on free atoms' orbitals, made orthogonal by Löwdin's method, and our own script averages over energy, so counts and shares are approximate.", "A shell's centre is the mean energy of the middle 80% of its filled states, over all its element's atoms, and its marks are the means around their 10% and 90% points. Its count includes its share of the bonds, so a formally empty shell has one too.", "What a shell has below the lowest energy that is counted, as in the 2s bands of N, O and F, is left out, so its count can be short.", "Energies are from the Fermi level, and states are counted down to −12 eV. A shell may have gaps between its marks, so its centre is a mean and needn't be a level. Weight in a distant band can pull a mark far out, and the centre too.", "Densities of states are of both spins, and are converged to about 5%, except beside narrow peaks and in dips. Those at the Fermi level are averaged over about 0.1 eV, so beside a steep edge they take in its tail.", "The rest of the states lies in shells that aren't named, such as most elements' outer s, or in no orbital, as between the atoms. Most metals' empty p shells aren't projected on, so their neighbours' counts and shares take in part of that weight.", "The d shell of Ce is wide enough to take in part of the neighbours' states, so its weight in the filled states and at the Fermi level can be too high.", "These states are calculated without spin–orbit coupling, which would split Ce 4f and W 5d.", "The remaining notes are on the crystal's structure and ground state.", "r²SCAN leaves the 4f electron of trivalent Ce at the Fermi level, which can make an insulator a metal. A partly filled 4f shell has several states in r²SCAN, and a calculation can end in one that is up to 0.1 eV per atom above the lowest."], "values": {"filled_shells": {"Ce 5d": {"electrons_per_atom": 1.5, "centre_eV": -4.17, "lower_mark_eV": -6.0, "upper_mark_eV": -1.9}, "Ce 4f": {"electrons_per_atom": 1.0, "centre_eV": -2.03, "lower_mark_eV": -4.1, "upper_mark_eV": -0.3}, "V 3d": {"electrons_per_atom": 3.1, "centre_eV": -3.96, "lower_mark_eV": -6.0, "upper_mark_eV": -0.9}, "W 5d": {"electrons_per_atom": 3.4, "centre_eV": -4.95, "lower_mark_eV": -6.3, "upper_mark_eV": -1.9}, "N 2p": {"electrons_per_atom": 3.9, "centre_eV": -3.69, "lower_mark_eV": -6.0, "upper_mark_eV": -1.5}}, "states_at_the_fermi_level_per_eV_per_atom": 0.34, "mean_states_per_eV_per_atom_in_ranges_from_the_fermi_level": {"−1.5 to 0 eV": 0.25, "−0.3 to 0 eV": 0.22, "0 to 0.3 eV": 0.82, "0 to 1.5 eV": 2.08}, "shares_at_the_fermi_level_percent": {"Ce 4f": 48, "V 3d": 25, "N 2p": 12, "W 5d": 12, "Ce 5d": 2, "the rest": 1}, "states_at_the_fermi_level_per_eV_per_atom_of_its_element": {"Ce 5d": 0.041, "Ce 4f": 0.81, "V 3d": 0.83, "W 5d": 0.39, "N 2p": 0.07}}, "structure": {"cell": {"a": 5.451, "b": 5.52, "c": 9.468, "beta": 125.14}, "sites": [["Ce", "4e", 0.2526, 0.0445, 0.7494], ["V", "2a", 0, 0, 0], ["W", "2d", 0.5, 0, 0.5], ["N", "4e", 0.1727, 0.0166, 0.2473], ["N", "4e", 0.2375, 0.7029, 0.0385], ["N", "4e", 0.3354, 0.199, 0.0391]], "relaxed_in": "r²SCAN", "starting_structure": "a calculated one from the Alexandria database"}, "ground_state": {"method": "r²SCAN", "program": "our DFT code", "energy_above_hull_meV_per_atom": 26, "magnetic_order": "none"}, "notes_on_the_results": {"notes": ["Within 1.5 eV of the Fermi level the density of states, per eV and atom and averaged over about 0.1 eV, is highest (4.54) at +0.65 eV. It stays above half of that from +0.28 to +0.88 eV. Within 1.5 eV of the Fermi level it is lowest (0.013) at −0.75 eV."]}, "run_times": {"this_property": ["Our DFT code, r²SCAN single point with density of states (20 atoms, 245 k-points, 1,296-point k-mesh for the density of states): 43 s on 16 vCPUs (AMD EPYC)."]}}